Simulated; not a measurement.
{"formula": "Sc2Ru2C3", "space_group": "C2/m", "property": "plasma frequency and Fermi velocity", "method": {"name": "r²SCAN", "program": "The DFT code and BoltzTraP2 26.3.1", "known_error": "In our tests on 28 metals, its plasma frequencies missed the measured ones by 13% in the median and were mostly too high, most of all in the magnets Fe and FeSn, at 1.7 and 2.6 times the measured."}, "notes": ["BoltzTraP2 interpolated the bands from 642 irreducible k-points. The sums over the Fermi surface are at 300 K, without spin–orbit coupling. The plasma frequency is Drude's, unscreened. All electrons are taken to have one mean free path λ, which isn't calculated. Correlations that make electrons heavier are left out."], "structure": {"cell": {"a": 10.718, "b": 3.243, "c": 5.404, "beta": 110.71}, "sites": [["Sc", "4i", 0.3862, 0, 0.1593], ["Ru", "4i", 0.1561, 0, 0.3265], ["C", "2a", 0, 0, 0], ["C", "4i", 0.2441, 0, 0.7349]], "relaxed_in": "r²SCAN", "starting_structure": "a calculated one from the Alexandria database"}, "values": {"plasma_frequency_eV": 3.54, "rms_fermi_velocity_1e5_m_per_s": 3.69, "resistivity_times_mean_free_path_1e-16_ohm_m2": 16.1, "lowest_plasma_frequency_eV": 2.75, "highest_plasma_frequency_eV": 3.89, "resistivity_times_mean_free_path_along_best_axis_1e-16_ohm_m2": 13.0, "resistivity_times_mean_free_path_along_worst_axis_1e-16_ohm_m2": 25.0}, "ground_state": {"method": "r²SCAN", "program": "dft", "energy_above_hull_meV_per_atom": 57, "magnetic_order": "none"}, "notes_on_the_results": {"notes": ["The plasma frequency is 3.89 eV along b, 3.86 at 16° from [101] and 2.75 at 22° from [10−1], with a root mean square of 3.54. On their own k-mesh, these sums have 0.44 states per eV and atom at the Fermi level.", "The resistivity times λ is 13.0 × 10⁻¹⁶ Ω m² along b, 14.3 at 17° from [101] and 25.0 at 22° from [10−1], with a harmonic mean of 16.1."]}, "run_times": {"this_property": ["r²SCAN single point with band energies, 3 runs (7 atoms, 560 k-points): from 6 s (bands at 262 k-points) to 13 s (bands at 320 k-points) on 16 vCPUs (AMD EPYC), summing to 28 s.", "BoltzTraP2, band interpolation and Boltzmann transport, 2 runs (7 atoms, 4 bands): 4 s (262 irreducible k-points) and 4 s (642 irreducible k-points) on 4 vCPUs (AMD EPYC).", "Together these used 8.0 vCPU-minutes."]}}